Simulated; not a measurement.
{"formula": "SrCuSbTe3", "space_group": "P2_1/m", "property": "relaxed structure and formation energy", "method": {"name": "r²SCAN+rVV10", "program": "our DFT code", "known_error": "On compounds with a large volume per atom in our tests, it missed measured formation enthalpies by 0.06 eV per atom and volumes by 1.7% on average. Its competing phases and elements may have used one too. Put on one zero, their energies agreed within 0.13 meV per atom in nine of ten, but about one magnetic run in fifty ended in another state."}, "notes": ["A learned potential took the relaxation's first steps, and DFT finished it. No distortion of lower symmetry was looked for, except any that an order of spins or orbitals brings, so the crystal may be unstable against one.", "The values with spin–orbit coupling rest on a further run, with no atom moved. All the others leave it out. In our tests on six compounds, our DFT code and VASP differed by 0.01 eV per atom on average in the coupling's effect on the formation energy.", "The hull is built from a list of measured and predicted phases of these elements, in the same method. Most of those were relaxed by a learned potential and then loosely by DFT, which in a few left the potential's cell as it was.", "In our tests the cohesive energies of 22 transition metals missed by 0.4 eV per atom on average, and a compound carries its elements' errors in proportion.", "A label such as Te1 counts that element's sites, in the structure's order.", "Our list of phases has no other structure of this formula, so none was compared.", "r²SCAN+rVV10 puts Cu's and Ag's filled d levels too high, so such a compound's gap is typically 0.6 to 1.1 eV too narrow, and can close.", "With spin–orbit coupling a gap in r²SCAN+rVV10 is usually too narrow, so it needn't be nearer the real one than the gap without."], "caution": "Some of these results are doubtful; see the notes after them.", "values": {"formation_energy_eV_per_atom": -0.69, "energy_above_hull_meV_per_atom": 60, "cohesive_energy_eV_per_atom": 3.42, "band_gap_eV": 0.59, "gap_is_direct": false, "least_direct_gap_eV": 0.64, "density_g_per_cm3": 5.95, "volume_Å3_per_atom": 30.52, "magnetic_order": "none", "formation_energy_with_spin_orbit_eV_per_atom": -0.679, "band_gap_with_spin_orbit_eV": 0.44, "least_direct_gap_with_spin_orbit_eV": 0.49, "dimensions_of_bonding": 3, "is_polar": false, "nearest_neighbours_Å": {"Cu–Te": 2.61, "Sb–Te": 3.03, "Sr–Te": 3.32}, "neighbours": {"Sr": "7 Te at 3.32 to 3.50 Å and 1 Cu at 3.37 Å", "Cu": "4 Te (1 at 2.61, 2 at 2.69 and 1 at 2.79 Å), 2 Cu at 2.66 Å and 1 Sr at 3.37 Å [CuTe₄ tetrahedron, angles 102 to 120°]", "Sb": "6 Te (3 at 3.03, 1 at 3.06 and 2 at 3.07 Å) [SbTe₆ octahedron]", "Te1": "1 Cu at 2.79 Å, 2 Sb at 3.03 Å and 3 Sr (2 at 3.38 and 1 at 3.50 Å)", "Te2": "3 Sb (1 at 3.03 and 2 at 3.07 Å) and 2 Sr at 3.41 Å", "Te3": "3 Cu (1 at 2.61 and 2 at 2.69 Å), 1 Sb at 3.06 Å and 2 Sr at 3.32 Å"}, "shortest_distances_of_other_pairs_Å": {"Cu–Sb": 3.89}, "lowest_mixture_of_other_formulas": [{"formula": "Sb2Te3", "space_group": "R-3m", "share_of_atoms": 0.417, "formation_energy_eV_per_atom": -0.128, "structure_is_from": "the Materials Project"}, {"formula": "SrTe", "space_group": "Fm-3m", "share_of_atoms": 0.333, "formation_energy_eV_per_atom": -2.04, "structure_is_from": "the Materials Project"}, {"formula": "Cu7Te4", "space_group": "P-3m1", "share_of_atoms": 0.229, "formation_energy_eV_per_atom": -0.071, "structure_is_from": "OQMD"}, {"formula": "Cu", "share_of_atoms": 0.021}], "energy_above_that_mixture_meV_per_atom": 60}, "structure": {"cell": {"a": 9.194, "b": 4.318, "c": 9.451, "beta": 102.59}, "sites": [["Sr", "2e", 0.1722, 0.25, 0.2491], ["Cu", "2e", 0.0653, 0.25, 0.5685], ["Sb", "2e", 0.663, 0.25, 0.1492], ["Te", "2e", 0.1105, 0.25, 0.8706], ["Te", "2e", 0.5654, 0.25, 0.8215], ["Te", "2e", 0.7765, 0.25, 0.4783]], "relaxed_in": "r²SCAN+rVV10", "before_relaxation": {"source": "a calculated one from the Alexandria database", "space_group": "P2_1/m", "cell": {"a": 9.309, "b": 4.365, "c": 9.535, "beta": 101.86}, "sites": [["Sr", "2e", 0.1671, 0.25, 0.2493], ["Cu", "2e", 0.065, 0.25, 0.5694], ["Sb", "2e", 0.6615, 0.25, 0.1494], ["Te", "2e", 0.1131, 0.25, 0.8721], ["Te", "2e", 0.5685, 0.25, 0.8251], ["Te", "2e", 0.7775, 0.25, 0.4798]]}}, "notes_on_the_results": {"notes": ["With a gap as narrow as this crystal's, r²SCAN+rVV10 can put the wrong valley lowest, as it does in Ge.", "Through its 7 Te, Sr shares faces with 2 Sr, edges with 2 Sr, 3 Cu and 4 Sb, and corners with 3 Cu and 6 Sb. Through its 4 Te, Cu shares edges with 3 Sr, 2 Cu and 2 Sb, and corners with 3 Sr, 2 Cu (Cu–Te–Cu 107°) and 1 Sb. Through its 6 Te, Sb shares edges with 4 Sr, 2 Cu and 4 Sb, and corners with 6 Sr and 1 Cu.", "The formation energy is relative to fcc Sr (ferromagnetic in r²SCAN+rVV10, unlike the real metal; the moments lower that metal by about 8 meV per Sr atom), fcc Cu, rhombohedral Sb and trigonal Te.", "No moments survive from a start with parallel spins.", "The band gap is indirect, from a point near k = (0.14, 0, −0.36) to the zone-boundary point k = (0.5, 0, 0). The least direct gap lies at the zone-boundary point k = (0.5, 0, 0). Here k is in the reciprocal axes of the conventional cell."]}, "run_times": {"relaxation_and_ground_state": ["The learned potential PET-MAD, first guess at the structure, which DFT may not use (12 atoms): 20 s on 4 vCPUs (AMD EPYC).", "Our DFT code, r²SCAN+rVV10 single point, 2 runs (12 atoms): 15 s (36 k-points) and 30 s (24 k-points, spin-polarised) on 4 vCPUs (AMD EPYC).", "Our DFT code, r²SCAN+rVV10 single point, 2 runs (12 atoms): 12 s (100 k-points) and 18 s (128 k-points) on 16 vCPUs (AMD EPYC).", "Our DFT code, r²SCAN+rVV10 relaxation (12 atoms, 48 k-points, 6 steps): 16 s on 16 vCPUs (AMD EPYC).", "Our DFT code, r²SCAN+rVV10 single point with band energies, 2 runs (12 atoms, 72 k-points): 13 s (bands at 32 k-points) and 31 s (bands at 137 k-points) on 16 vCPUs (AMD EPYC).", "Our DFT code, r²SCAN+rVV10+SOC single point with band energies, 2 runs (12 atoms, 36 k-points): 22 s (bands at 13 k-points) and 23 s (with a search for the band edges over many further k-points) on 16 vCPUs (AMD EPYC).", "Together these used 40 vCPU-minutes."]}}